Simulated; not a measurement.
{"formula": "Au3NbTe4", "space_group": "P-43m", "property": "electronic permittivity and Born charges", "method": {"name": "HSE06 perturbation theory, with the ions held, on the structure from r²SCAN+rVV10", "program": "dft", "known_error": "In our tests of HSE06 on 19 crystals without moments, the electronic permittivity was typically 2% from the measured one, and at worst 35% too low."}, "notes": ["The indices and the reflectance, at normal incidence, hold well below the gap and above the vibrations, and the polarisability is by Clausius and Mossotti's relation.", "Tensors have x along a and y in the plane of a and b, and a Born tensor is that of the atom at its site's listed position, with a row for each direction of the field.", "The structure's stability wasn't tested in HSE06.", "The values leave out spin–orbit coupling.", "The remaining notes are on the crystal's structure and ground state.", "Without spin–orbit coupling, a narrow gap in r²SCAN+rVV10 of a compound of Sb, Te, Hg or Tl can be too wide as well as too narrow."], "caution": "Some of these results are doubtful; see the notes after them.", "values": {"electronic_permittivity": 9.08, "refractive_index": 3.01, "principal_refractive_indices": [3.013, 3.013, 3.013], "birefringence": 0.0, "reflectance_below_the_gap": 0.252, "electronic_polarisability_Å3_per_formula_unit": 41.7, "electronic_permittivity_tensor": [[9.08, 0, 0], [0, 9.08, 0], [0, 0, 9.08]], "born_charges_e": [{"site": "Au", "mean": 0.43, "tensor": [[0.36, 0, 0], [0, 0.47, 0], [0, 0, 0.47]]}, {"site": "Nb", "mean": 0.69}, {"site": "Te", "mean": -0.5, "tensor": [[-0.5, -0.7, -0.7], [-0.7, -0.5, -0.7], [-0.7, -0.7, -0.5]]}]}, "structure": {"cell": {"a": 6.209}, "sites": [["Au", "3c", 0, 0.5, 0.5], ["Nb", "1b", 0.5, 0.5, 0.5], ["Te", "4e", 0.2462, 0.2462, 0.2462]], "relaxed_in": "r²SCAN+rVV10", "starting_structure": "a calculated one from the Alexandria database"}, "ground_state": {"method": "r²SCAN+rVV10", "program": "dft", "energy_above_hull_meV_per_atom": 1, "magnetic_order": "none"}, "notes_on_the_results": {"notes": ["Those differ slightly, which adds to the error of any difference between the runs, and can by itself fail a check.", "The field's first k-mesh was too coarse, so HSE06's response is from a finer one.", "Where the gap without exact exchange is narrow or closed, as it is here, HSE06's electronic permittivity can be far off."]}, "run_times": {"this_property": ["HSE06 single point (8 atoms, 32 k-points): 15 s on 16 vCPUs (AMD EPYC).", "HSE06 DFPT permittivity and Born charges with their ground state (8 atoms, 32 k-points, 144-point k-mesh for the field's response in a reduced basis, 2×2×2 k-mesh for the exact exchange in that response): 12 min on 32 vCPUs (AMD EPYC).", "HSE06 DFPT permittivity and Born charges with their ground state (8 atoms, 128 k-points, further k-points of its own for the field's response): 1.9 min on 32 vCPUs (AMD EPYC).", "Together these used 7.2 vCPU-hours."]}}